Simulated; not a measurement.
{"formula": "MgZnGa3", "space_group": "P2_1/m", "property": "relaxed structure and formation energy", "method": {"name": "r²SCAN", "program": "dft", "known_error": "On alloys and other crystals with few anions or none in our tests, it missed measured formation enthalpies by 0.05 eV per atom and volumes by 1.5% on average. Its competing phases and elements may have used any of our builds. Put on one zero, their energies agreed within 0.13 meV per atom in nine of ten, but about one magnetic run in fifty ended in another state."}, "notes": ["The hull is built from a list of measured and predicted phases of these elements, in the same method. Most of those were relaxed by a learned potential and then loosely by DFT, which in a few left the potential's cell as it was.", "The states at the Fermi level are averaged over about 0.1 eV.", "A label such as Ga1 counts that element's sites, in the structure's order.", "The formation energy is relative to hcp Mg, hcp Zn and α-Ga.", "Our list of phases has no other structure of this formula, so none was compared."], "caution": "Some of these results are doubtful; see the notes after them.", "structure": {"cell": {"a": 5.898, "b": 5.428, "c": 5.599, "beta": 83.68}, "sites": [["Mg", "2e", 0.1127, 0.25, 0.1128], ["Zn", "2e", 0.9539, 0.25, 0.6279], ["Ga", "2e", 0.6186, 0.25, 0.9471], ["Ga", "4f", 0.3235, 0.5011, 0.6499]], "relaxed_in": "r²SCAN", "before_relaxation": {"source": "a calculated one from the Alexandria database", "space_group": "P2_1/m", "cell": {"a": 5.209, "b": 5.484, "c": 6.616, "beta": 100.37}, "sites": [["Mg", "2e", 0.1525, 0.25, 0.1836], ["Zn", "2e", 0.9171, 0.25, 0.7377], ["Ga", "2e", 0.5955, 0.25, 0.9885], ["Ga", "4f", 0.2978, 0.5007, 0.6137]]}}, "values": {"formation_energy_eV_per_atom": -0.011, "energy_above_hull_meV_per_atom": 87, "cohesive_energy_eV_per_atom": 2.35, "band_gap_eV": 0.0, "states_at_fermi_level_per_eV_per_atom": 0.35, "unenhanced_sommerfeld_coefficient_mJ_per_K2_per_mol_of_atoms": 0.82, "density_g_per_cm3": 5.57, "volume_Å3_per_atom": 17.82, "magnetic_order": "none", "dimensions_of_bonding": 3, "is_polar": false, "nearest_neighbours_Å": {"Zn–Ga": 2.52, "Ga–Ga": 2.53, "Mg–Zn": 2.93}, "neighbours": {"Mg": "4 Zn (1 at 2.93, 1 at 2.97 and 2 at 3.08 Å), 8 Ga at 3.03 to 3.15 Å and 2 Mg at 3.33 Å", "Zn": "5 Ga (1 at 2.52, 2 at 2.59 and 2 at 2.74 Å), 4 Mg (1 at 2.93, 1 at 2.97 and 2 at 3.08 Å) and 2 Zn at 3.09 Å", "Ga1": "1 Zn at 2.52 Å, 6 Ga (2 at 2.68, 2 at 2.88 and 2 at 3.08 Å) and 4 Mg (1 at 3.03, 2 at 3.14 and 1 at 3.15 Å)", "Ga2": "5 Ga at 2.53 to 2.88 Å, 2 Zn at 2.59 and 2.74 Å and 2 Mg at 3.07 and 3.08 Å"}, "lowest_mixture_of_other_formulas": [{"formula": "Mg2Ga5", "space_group": "I4/mmm", "share_of_atoms": 0.573, "formation_energy_eV_per_atom": -0.137, "structure_is_from": "the Materials Project"}, {"formula": "Mg2Zn11", "space_group": "Pm-3", "share_of_atoms": 0.236, "formation_energy_eV_per_atom": -0.084, "structure_is_from": "the Materials Project"}, {"formula": "Ga", "share_of_atoms": 0.191}], "energy_above_that_mixture_meV_per_atom": 87}, "notes_on_the_results": {"notes": ["DFT reaches this structure both by itself and after a learned potential has taken the relaxation's first steps. No distortion of lower symmetry was looked for, except any that an order of spins or orbitals brings, so the crystal may be unstable against one.", "The crystal's relaxation moved far from the starting structure.", "No moments survive from a start with parallel spins."]}, "run_times": {"relaxation_and_ground_state": ["The learned potential PET-MAD, first guess at the structure, which DFT may not use (10 atoms): 14 s on 4 vCPUs (Intel Xeon).", "r²SCAN single point, 4 runs (10 atoms): from 9 s (200 k-points, light settings) to 15 s (54 k-points, spin-polarised) on 4 vCPUs (AMD EPYC), summing to 52 s.", "r²SCAN single point, 4 runs (10 atoms): from 8 s to 9 s (both of those: 200 k-points, spin-polarised, light settings) on 16 vCPUs (AMD EPYC), summing to 35 s.", "r²SCAN relaxation, 5 runs (10 atoms): from 10 s (80 k-points, 9 steps) to 58 s (504 k-points, 18 steps) on 16 vCPUs (AMD EPYC), summing to 1.9 min.", "r²SCAN single point with band energies (10 atoms, 250 k-points, bands at 353 k-points): 13 s on 16 vCPUs (AMD EPYC).", "Together these used 48 vCPU-minutes."]}}